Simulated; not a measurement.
{"formula": "Sc3CF3", "space_group": "R-3", "property": "band gap", "method": {"name": "HSE06, without phonons or spin–orbit coupling", "program": "dft", "known_error": "In our tests HSE06 closed several narrow gaps, of up to 0.3 eV, and an optical one of 0.75 eV. A zero can also be false where the real crystal has a lower symmetry."}, "notes": ["The calculation keeps the crystal's symmetry, so it could miss a gap that needs orbitals or charges to order, or atoms to pair."], "structure": {"cell": {"a": 5.717, "c": 19.362}, "sites": [["Sc", "18f", 0.0008, 0.3546, 0.4332], ["C", "6c", 0, 0, 0.1668], ["F", "18f", 0.0051, 0.3167, 0.6215]], "relaxed_in": "r²SCAN+rVV10", "starting_structure": "a calculated one from the Alexandria database"}, "values": {"band_gap_eV": 0.0}, "ground_state": {"method": "r²SCAN+rVV10", "program": "dft", "energy_above_hull_meV_per_atom": 40, "band_gap_eV": 0.0, "magnetic_order": "none"}, "run_times": {"this_property": ["HSE06 single point with band energies (14 atoms, 98 k-points, bands at 5 k-points): 35 s on 16 vCPUs (AMD EPYC)."]}}